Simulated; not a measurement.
{"formula": "CaLa7", "space_group": "Fm-3m", "property": "optical response and colour of a metal", "method": {"name": "r²SCAN", "program": "dft", "known_error": "In our tests on 21 metals, its reflectance near 633 nm missed the measured one by 4 percentage points in the median, but by 19 to 28 in copper, TiN and AuAl₂, and in an earlier test by 38 in VN."}, "notes": ["The spectrum is that of independent particles, without local fields or spin–orbit coupling. The free electrons' damping isn't calculated, but taken as 0.1 eV. The transitions between bands are smeared by 0.1 eV, and their lifetimes, which would smooth peaks and dips, are left out.", "A reflectance is a flat surface's at normal incidence, and the colour is that of its mirror reflection in daylight. They and ε are means over polarisations. The film is free-standing and has that mean ε, and the sunlight is AM1.5G. The sphere is far smaller than the wavelength, and a value for a range is a mean over photon energy.", "r²SCAN misplaces the f levels of La, so the transitions from or to them are unreliable.", "The lowest plasmon is taken as the first energy at which ε₁ rises through zero with an ε₂ under 2, or under 5 if that zero is sharp. The strongest peak of energy loss can lie far higher. Over 8 eV ε₁ often grazes zero, so the plasmon can be many eV wide, and another zero could have counted. Its energy hasn't been tested against measurement."], "values": {"lowest_plasmon_eV": 9.21, "interband_onset_eV": null, "reflectance_percent": {"450 nm": 70, "550 nm": 71, "633 nm": 70, "650 nm": 71}, "permittivity_at_633_nm": {"ε1": -14, "ε2": 18}, "interband_ε2": {"0.5 eV": 161, "0.75 eV": 75, "1 eV": 47, "1.25 eV": 43, "1.5 eV": 32, "2 eV": 18, "3 eV": 7.0, "5 eV": 2.4}, "plasmonic_quality_−ε1/ε2_at_633_nm": 0.78, "colour_CIELAB": {"L*": 87, "a*": -1, "b*": 0, "C*": 1}, "sunlight_absorbed_by_an_opaque_piece_percent": 27, "daylight_through_a_10_nm_film_percent": 23, "absorption_of_a_small_sphere_in_water_um2_per_um3": {"400 to 700 nm": 15, "700 to 1350 nm": 3.3}, "mean_interband_ε2_from_800_to_2500_nm": 63}, "structure": {"cell": {"a": 10.625}, "sites": [["Ca", "4a", 0, 0, 0], ["La", "4b", 0.5, 0.5, 0.5], ["La", "24d", 0, 0.25, 0.25]], "relaxed_in": "r²SCAN", "starting_structure": "a calculated one from the Alexandria database"}, "ground_state": {"method": "r²SCAN", "program": "dft", "energy_above_hull_meV_per_atom": 25, "magnetic_order": "none"}, "notes_on_the_results": {"notes": ["The mean ε₁ first rises through zero at 0.25 eV, but with an ε₂ of 282 that is too damped to count as a plasmon. The lowest zero that is sharp, or has little loss, is the plasmon at 9.21 eV.", "Up to 8 eV, the mean ε₂ of the transitions between bands has a local peak of 1.7 at 7.4 eV. It is already over 1 at 0.3 eV, the lowest energy that is looked at, so no onset is given. A clear window, in which it stays under 1 just above the plasmon, is looked for only where the plasmon lies under 5 eV.", "The absorption of a small sphere of it in water has no strong, clear peak between 0.5 and 5 eV, but rises to 217 μm² per μm³ by 5 eV. The sphere's plasmon needs ε₁ near −3.5 and a small ε₂."]}, "run_times": {"this_property": ["r²SCAN single point with independent-particle optics (8 atoms, 6×6×6 k-mesh, 212 bands, k·p interpolation between the k-points): 79 s on 4 vCPUs (AMD EPYC)."]}}